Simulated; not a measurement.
{"formula": "PbBiVO5", "space_group": "P-1", "property": "infrared spectrum", "method": {"name": "r²SCAN, from the harmonic vibrations at Γ and the Born charges", "program": "dft", "known_error": "In our tests of r²SCAN on 200 measured infrared and Raman lines of 41 crystals, half of the frequencies were within 1.6% and nine in ten within 7%, soft ones worst, but no intensity was compared with a measurement."}, "notes": ["By symmetry, the optical modes are 24Ag, seen in Raman spectra alone; and 21Au, seen in infrared spectra alone.", "Only a few kinds of bond are examined in naming a mode's motion, so it may also stretch others.", "The lines are at their harmonic, transverse frequencies. Stability away from Γ wasn't calculated. Intensities are areas, averaged over directions and for a mole of the formula as it's written. A relative one has the largest as 100, and is null where symmetry forbids the line. Only the main shares of the kinetic energy are given.", "The values leave out spin–orbit coupling.", "The remaining notes are on the crystal's structure and ground state.", "With spin–orbit coupling a gap in r²SCAN is usually too narrow, so it needn't be nearer the real one than the gap without."], "values": {"infrared_active_lines": 21, "strongest_line_cm-1": 734, "its_intensity_km_per_mol": 1986, "total_intensity_km_per_mol": 8385, "highest_polar_longitudinal_frequency_cm-1": 896, "lines": [{"frequency_cm-1": 43, "symmetry": "Ag", "relative_intensity": null, "raman_active": true, "kinetic_energy": "Pb 78%"}, {"frequency_cm-1": 52, "symmetry": "Ag", "relative_intensity": null, "raman_active": true, "kinetic_energy": "Pb 81%"}, {"frequency_cm-1": 57, "symmetry": "Au", "relative_intensity": 2, "raman_active": false, "kinetic_energy": "Pb 59%, Bi 28%"}, {"frequency_cm-1": 70, "symmetry": "Au", "relative_intensity": 0, "raman_active": false, "kinetic_energy": "Bi 50%, Pb 47%"}, {"frequency_cm-1": 74, "symmetry": "Ag", "relative_intensity": null, "raman_active": true, "kinetic_energy": "Pb 81%"}, {"frequency_cm-1": 77, "symmetry": "Ag", "relative_intensity": null, "raman_active": true, "kinetic_energy": "Bi 75%"}, {"frequency_cm-1": 84, "symmetry": "Ag", "relative_intensity": null, "raman_active": true, "kinetic_energy": "Bi 72%"}, {"frequency_cm-1": 87, "symmetry": "Au", "relative_intensity": 12, "raman_active": false, "kinetic_energy": "Pb 43%, O 38%, V 16%"}, {"frequency_cm-1": 87, "symmetry": "Ag", "relative_intensity": null, "raman_active": true, "kinetic_energy": "O 47%, Pb 25%, V 20%"}, {"frequency_cm-1": 106, "symmetry": "Au", "relative_intensity": 11, "raman_active": false, "kinetic_energy": "O 58%, Pb 16%"}, {"frequency_cm-1": 112, "symmetry": "Au", "relative_intensity": 1, "raman_active": false, "kinetic_energy": "O 48%, Bi 34%"}, {"frequency_cm-1": 113, "symmetry": "Ag", "relative_intensity": null, "raman_active": true, "kinetic_energy": "O 74%, V 20%"}, {"frequency_cm-1": 128, "symmetry": "Ag", "relative_intensity": null, "raman_active": true, "kinetic_energy": "O 59%, V 34%", "motion": "shifts VO₄ groups"}, {"frequency_cm-1": 132, "symmetry": "Au", "relative_intensity": 17, "raman_active": false, "kinetic_energy": "O 53%, V 26%"}, {"frequency_cm-1": 136, "symmetry": "Au", "relative_intensity": 21, "raman_active": false, "kinetic_energy": "O 67%, Bi 16%"}, {"frequency_cm-1": 146, "symmetry": "Ag", "relative_intensity": null, "raman_active": true, "kinetic_energy": "O 52%, Bi 37%"}, {"frequency_cm-1": 157, "symmetry": "Ag", "relative_intensity": null, "raman_active": true, "kinetic_energy": "O 75%"}, {"frequency_cm-1": 171, "symmetry": "Ag", "relative_intensity": null, "raman_active": true, "kinetic_energy": "Bi 49%, O 44%"}, {"frequency_cm-1": 174, "symmetry": "Au", "relative_intensity": 14, "raman_active": false, "kinetic_energy": "O 82%", "motion": "turns VO₄ groups"}, {"frequency_cm-1": 198, "symmetry": "Ag", "relative_intensity": null, "raman_active": true, "kinetic_energy": "O 77%, V 16%", "motion": "turns VO₄ groups"}, {"frequency_cm-1": 200, "symmetry": "Au", "relative_intensity": 7, "raman_active": false, "kinetic_energy": "O 93%", "motion": "turns VO₄ groups"}, {"frequency_cm-1": 231, "symmetry": "Ag", "relative_intensity": null, "raman_active": true, "kinetic_energy": "O 94%"}, {"frequency_cm-1": 235, "symmetry": "Au", "relative_intensity": 14, "raman_active": false, "kinetic_energy": "O 94%"}, {"frequency_cm-1": 298, "symmetry": "Au", "relative_intensity": 15, "raman_active": false, "kinetic_energy": "O 83%, V 15%", "motion": "bends VO₄ groups"}, {"frequency_cm-1": 313, "symmetry": "Ag", "relative_intensity": null, "raman_active": true, "kinetic_energy": "O 98%", "motion": "bends VO₄ groups"}, {"frequency_cm-1": 331, "symmetry": "Au", "relative_intensity": 0, "raman_active": false, "kinetic_energy": "O 92%", "motion": "bends VO₄ groups"}, {"frequency_cm-1": 333, "symmetry": "Ag", "relative_intensity": null, "raman_active": true, "kinetic_energy": "O 98%", "motion": "bends VO₄ groups"}, {"frequency_cm-1": 336, "symmetry": "Au", "relative_intensity": 12, "raman_active": false, "kinetic_energy": "O 89%", "motion": "bends VO₄ groups"}, {"frequency_cm-1": 351, "symmetry": "Au", "relative_intensity": 3, "raman_active": false, "kinetic_energy": "O 99%", "motion": "bends VO₄ groups"}, {"frequency_cm-1": 353, "symmetry": "Ag", "relative_intensity": null, "raman_active": true, "kinetic_energy": "O 88%", "motion": "bends VO₄ groups"}, {"frequency_cm-1": 367, "symmetry": "Ag", "relative_intensity": null, "raman_active": true, "kinetic_energy": "O 82%, V 17%", "motion": "bends VO₄ groups"}, {"frequency_cm-1": 376, "symmetry": "Au", "relative_intensity": 2, "raman_active": false, "kinetic_energy": "O 79%, V 20%", "motion": "bends VO₄ groups"}, {"frequency_cm-1": 394, "symmetry": "Au", "relative_intensity": 18, "raman_active": false, "kinetic_energy": "O 90%"}, {"frequency_cm-1": 395, "symmetry": "Ag", "relative_intensity": null, "raman_active": true, "kinetic_energy": "O 86%", "motion": "bends VO₄ groups"}, {"frequency_cm-1": 449, "symmetry": "Ag", "relative_intensity": null, "raman_active": true, "kinetic_energy": "O 97%", "motion": "stretches Bi–O"}, {"frequency_cm-1": 492, "symmetry": "Au", "relative_intensity": 40, "raman_active": false, "kinetic_energy": "O 87%", "motion": "stretches Bi–O"}, {"frequency_cm-1": 529, "symmetry": "Ag", "relative_intensity": null, "raman_active": true, "kinetic_energy": "O 97%", "motion": "stretches Bi–O"}, {"frequency_cm-1": 734, "symmetry": "Au", "relative_intensity": 100, "raman_active": false, "kinetic_energy": "O 60%, V 39%", "motion": "stretches V–O antisymmetrically"}, {"frequency_cm-1": 736, "symmetry": "Ag", "relative_intensity": null, "raman_active": true, "kinetic_energy": "O 58%, V 41%", "motion": "stretches V–O antisymmetrically"}, {"frequency_cm-1": 757, "symmetry": "Ag", "relative_intensity": null, "raman_active": true, "kinetic_energy": "O 64%, V 35%", "motion": "stretches V–O antisymmetrically"}, {"frequency_cm-1": 785, "symmetry": "Au", "relative_intensity": 63, "raman_active": false, "kinetic_energy": "O 71%, V 29%", "motion": "stretches V–O antisymmetrically"}, {"frequency_cm-1": 808, "symmetry": "Au", "relative_intensity": 58, "raman_active": false, "kinetic_energy": "O 66%, V 34%", "motion": "stretches V–O antisymmetrically"}, {"frequency_cm-1": 809, "symmetry": "Ag", "relative_intensity": null, "raman_active": true, "kinetic_energy": "O 68%, V 32%", "motion": "stretches V–O antisymmetrically"}, {"frequency_cm-1": 860, "symmetry": "Au", "relative_intensity": 11, "raman_active": false, "kinetic_energy": "O 95%", "motion": "stretches V–O"}, {"frequency_cm-1": 862, "symmetry": "Ag", "relative_intensity": null, "raman_active": true, "kinetic_energy": "O 95%", "motion": "stretches V–O"}]}, "structure": {"cell": {"a": 5.877, "b": 7.129, "c": 7.181, "alpha": 105.46, "beta": 111.28, "gamma": 99.47}, "sites": [["Pb", "2i", 0.1669, 0.1127, 0.3206], ["Bi", "2i", 0.4087, 0.7442, 0.9654], ["V", "2i", 0.1766, 0.6543, 0.3661], ["O", "2i", 0.0423, 0.4007, 0.2025], ["O", "2i", 0.0551, 0.2327, 0.6383], ["O", "2i", 0.2588, -0.0057, 0.9587], ["O", "2i", 0.3652, 0.6764, 0.622], ["O", "2i", 0.3717, 0.792, 0.2889]], "relaxed_in": "r²SCAN", "starting_structure": "a calculated one from the Materials Project"}, "ground_state": {"method": "r²SCAN", "program": "dft", "energy_above_hull_meV_per_atom": 0, "magnetic_order": "none"}, "notes_on_the_results": {"notes": ["The Born charges, as means over directions and each element's atoms, are 3.46 for Pb, 4.46 for Bi, 3.82 for V and −2.35 for O. A line's dipole needn't follow from the mean Born charges, since their principal values run from 2.93 to 5.57 for Bi, from 3.17 to 4.60 for V and from −4.86 to −0.66 for O.", "The remaining notes are on the crystal's structure and ground state.", "Without spin–orbit coupling, a wide gap in r²SCAN of an oxide of Bi is typically within about 10% of the measured edge of absorption."]}, "run_times": {"this_property": ["r²SCAN DFPT Γ-point phonons, permittivity and Born charges with their ground state (16 atoms, 36 k-points, further k-points of its own for the field's response): 48 s on 16 vCPUs (AMD EPYC)."]}}